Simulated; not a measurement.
{"formula": "AgPd4Te8", "space_group": "F-43m", "property": "Bader charges", "method": {"name": "r²SCAN+rVV10, with Bader's analysis of the density", "program": "our DFT code", "known_error": "In our tests on over 100 crystals, our DFT code's and VASP's mean charges of an element differed by 0.01 e in the median, and by about 0.3 e at most, in perchlorates, where our DFT code's match a calculation with all the electrons."}, "notes": ["A Bader charge is not an oxidation state: in a salt it's usually smaller, and in an alloy it also counts how the atoms share the space.", "Our own script averages the atoms' charges, and gives any maximum of the density on a bond between two like atoms of a non-metal or metalloid to those atoms.", "Electrons between the atoms, as in an electride, count as an atom's unless the density has a maximum there.", "The values leave out spin–orbit coupling."], "structure": {"cell": {"a": 11.26}, "sites": [["Ag", "4a", 0, 0, 0], ["Pd", "16e", 0.3777, 0.3777, 0.3777], ["Te", "16e", 0.1384, 0.1384, 0.1384], ["Te", "16e", 0.6158, 0.6158, 0.6158]], "relaxed_in": "r²SCAN+rVV10", "starting_structure": "a calculated one from the Alexandria database"}, "values": {"mean_charges_e": {"Ag": 0.06, "Pd": -0.12, "Te": 0.06}, "mean_basin_volumes_Å3": {"Ag": 24.8, "Pd": 17.9, "Te": 32.6}}, "ground_state": {"method": "r²SCAN+rVV10", "program": "our DFT code", "energy_above_hull_meV_per_atom": 83, "magnetic_order": "none"}, "run_times": {"this_property": ["Our DFT code, r²SCAN+rVV10 single point with Bader charges (13 atoms, 7×7×7 k-mesh): 72 s on 4 vCPUs (Intel Xeon)."]}}